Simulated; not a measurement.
{"formula": "CuMn2Ti3(PO4)6", "space_group": "P1", "property": "surface energy and band edges", "of": {"face": "(1 -1 1)", "terminations": ["half a plane of O, with Ti2O2 at 0.34 Å beneath it as cut", "half a plane of O, with O at 0.20 Å beneath it as cut"]}, "method": {"name": "r²SCAN+U (U = 1.7 eV on Mn and 1.4 eV on Ti) on a slab", "program": "dft"}, "notes": ["The cut leaves half of one plane on each side, and a face that ends in a whole plane can have very different values.", "The slab's two sides differ, so its energy and stress are their means, and any pair of numbers is in the order of the terminations.", "With a U, the d or f electrons at a face may have several states, and no other was sought.", "The slab is bare and stoichiometric. A learned potential (PET-OMat) chose its cut.", "The remaining notes are on the crystal's structure and ground state.", "r²SCAN binds monovalent Cu in oxides too weakly against divalent Cu and the metal, by about 0.1 eV for each Cu atom in our test against measurement. So it makes Cu₂O unstable against CuO and Cu, though the real one is stable.", "r²SCAN+U can choose the wrong magnetic order, or give one to a crystal that really has none."], "caution": "Some of these results are doubtful; see the notes after them.", "values": {"mean_surface_energy_J_per_m2": null, "ionisation_energy_eV": null, "electron_affinity_eV": null}, "structure": {"cell": {"a": 8.507, "b": 8.524, "c": 8.535, "alpha": 90.73, "beta": 119.28, "gamma": 119.36}, "sites": [["Cu", "1a", 0, 0, 0], ["Mn", "1a", 0.2892, 0.8671, 0.1492], ["Mn", "1a", 0.2957, 0.3633, 0.6538], ["Ti", "1a", 0.003, 0.5063, 0.5082], ["Ti", "1a", 0.5832, 0.7177, 0.2967], ["Ti", "1a", 0.5917, 0.2149, 0.8017], ["P", "1a", 0.087, 0.9079, 0.6942], ["P", "1a", 0.0984, 0.4041, 0.9086], ["P", "1a", 0.5023, 0.8104, 0.6088], ["P", "1a", 0.5083, 0.3204, 0.4087], ["P", "1a", 0.7939, 0.6072, 0.11], ["P", "1a", 0.7998, 0.1077, 0.1955], ["O", "1a", 0.1067, 0.9102, 0.8817], ["O", "1a", 0.1097, 0.7505, 0.6425], ["O", "1a", 0.1289, 0.4382, 0.7436], ["O", "1a", 0.1307, 0.2519, 0.9613], ["O", "1a", 0.2675, 0.5994, 0.0722], ["O", "1a", 0.2699, 0.1013, 0.7144], ["O", "1a", 0.3004, 0.6166, 0.5671], ["O", "1a", 0.3535, 0.1336, 0.2492], ["O", "1a", 0.4716, 0.303, 0.57], ["O", "1a", 0.4788, 0.8101, 0.4164], ["O", "1a", 0.4923, 0.979, 0.6608], ["O", "1a", 0.4933, 0.4856, 0.3492], ["O", "1a", 0.6149, 0.9429, 0.2045], ["O", "1a", 0.6178, 0.445, 0.9156], ["O", "1a", 0.6708, 0.6705, 0.1476], ["O", "1a", 0.6796, 0.1706, 0.0342], ["O", "1a", 0.7, 0.8234, 0.7606], ["O", "1a", 0.7437, 0.3808, 0.4934], ["O", "1a", 0.8676, 0.8666, 0.5285], ["O", "1a", 0.87, 0.3545, 0.8478], ["O", "1a", 0.8817, 0.5271, 0.2668], ["O", "1a", 0.9288, 0.0567, 0.1628], ["O", "1a", 0.9607, 0.2686, 0.3912], ["O", "1a", 0.9847, 0.765, 0.1124]], "relaxed_in": "r²SCAN+U (U = 1.7 eV on Mn and 1.4 eV on Ti)", "starting_structure": "a calculated one from the Materials Project", "slab": {"atoms": 180, "thickness_A": 21.5, "surface_cell": {"a": 8.6, "b": 11.99, "gamma": 89.6}}}, "ground_state": {"method": "r²SCAN+U", "program": "dft", "energy_above_hull_meV_per_atom": 28, "magnetic_order": "ferrimagnetic", "kind_of_order_is_decided_in_this_method": false}, "notes_on_the_results": {"notes": ["As cut, the slab has an electric field inside, from a polar cut or from charge that passes between its sides, and it wasn't relaxed. Another termination of this face needn't have one. Such a field tilts a slab's levels, and makes its energy depend on its thickness. So its figures are unreliable, and none is given as a value.", "The cut breaks 5.8 Ti–O (1.99 to 2.09 Å), 3.9 Mn–O (2.21 to 2.29 Å) and 1.9 Cu–O (2.21 to 2.28 Å) bonds per nm², for the two new faces together.", "The remaining notes are on the crystal's structure and ground state.", "The crystal's relaxation began in space group R3 with 36 atoms in the primitive cell, and didn't keep that symmetry.", "The magnetic order is undecided, since the lowest states are too close to rank with confidence.", "The crystal has moments on Cu, which has no U, and in our tests on such compounds the gap in r²SCAN+U was typically a third of HSE06's."], "on_the_method": {"known_error": "None applies, since it gives no value."}}, "run_times": {"this_property": ["The learned potential PET-OMat, first guess at the structure, which DFT may not use (36 atoms): 19 s on 4 vCPUs (AMD EPYC).", "The learned potential PET-OMat, screening and relaxations of candidate slabs, 9 runs: from 10 s (at most 96 atoms) to 20 min (at most 200 atoms, 9 faces) on 16 vCPUs (AMD EPYC), summing to 57 min.", "r²SCAN+U single point, 21 runs (spin-polarised): from 28 s (36 atoms, 36 k-points) to 19 min (108 atoms, 49 k-points, cell with vacuum) on 16 vCPUs, summing to 2.5 h.", "r²SCAN+U single point, 3 runs (spin-polarised, cell with vacuum): from 27 min (180 atoms, 35 k-points) to 40 min (216 atoms, 20 k-points) on 32 vCPUs, summing to 1.7 h.", "r²SCAN+U single point with band energies (36 atoms, 3×3×3 k-mesh, bands at 1 k-point, spin-polarised): 16 s on 16 vCPUs (AMD EPYC).", "HSE06 single point with band energies (36 atoms, 3×3×3 k-mesh, bands at 4 k-points, spin-polarised): 2.2 min on 32 vCPUs (Intel Xeon).", "Together these used 111 vCPU-hours.", "These runs were for 6 cuts of its faces together."]}}